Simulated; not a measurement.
{"formula": "Ba3Mg4Ga4", "space_group": "Immm", "property": "magnetic moments under pressure", "method": {"name": "r²SCAN, from cells of slightly less and more volume with the shape and atoms relaxed, at 0 K", "program": "dft", "known_error": "In our tests of r²SCAN on three strongly magnetic metals, the net moment's fall with pressure was within 12% of the measured one in two of them, but three times too small in YFe₂, and in 29 crystals whose d ln m/d ln V was 1 or more, another meta-GGA found no magnetic order in half, and typically differed by a factor of two in the rest."}, "caution": "Some of these results are doubtful; see the notes after them.", "structure": {"cell": {"a": 4.813, "b": 4.806, "c": 28.157}, "sites": [["Ba", "2a", 0, 0, 0], ["Ba", "4j", 0.5, 0, 0.1498], ["Mg", "4i", 0, 0, 0.25], ["Mg", "4j", 0.5, 0, 0.4017], ["Ga", "4i", 0, 0, 0.4549], ["Ga", "4j", 0.5, 0, 0.3037]], "relaxed_in": "r²SCAN", "starting_structure": "a calculated one from the Alexandria database"}, "values": {"log_moment_slope_with_log_volume": 0.27, "hydrostatic_bulk_modulus_GPa": 32.6}, "ground_state": {"method": "r²SCAN", "program": "dft", "energy_above_hull_meV_per_atom": 59, "magnetic_order": "ferromagnetic"}, "notes_on_the_results": {"notes": ["With 2% less and more volume (steps of 0.02 in ln V), and the shape and atoms relaxed, in the same magnetic order, the pressure changes by +0.68 and −0.63 GPa, which is a bulk modulus of 32.6 GPa. Each 1% of volume changes a by 0.27%, b by 0.43% and c by 0.31%.", "The integral of the spin density's size, which is 0.14 μB per atom, changes by −0.57% when squeezed and by +0.51% when stretched, so d ln m/d ln V is 0.27. The net moment changes by −0.018 and +0.016 μB per formula unit.", "Its elastic constants didn't settle whether the structure is mechanically stable, and these results are for it with its symmetry kept.", "The remaining notes are on the crystal's structure and ground state.", "DFT often gives a metal weak moments that the real one lacks, so this one's may not be real.", "In its magnetic order, a distortion shifts atoms by up to 0.02 Å, which is averaged out in the structure that is given."]}, "run_times": {"this_property": ["r²SCAN relaxation in a fixed cell, 9 runs (22 atoms, 160 k-points, spin-polarised): from 1.7 min (2 steps) to 8.1 min (3 steps) on 16 vCPUs, summing to 32 min."]}}